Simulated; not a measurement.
{"formula": "Na5Eu4Si4O16F", "space_group": "I-4", "property": "effective masses", "method": {"name": "r²SCAN without spin–orbit coupling or phonons, as the bare bands' conductivity masses, averaged over each edge's carriers at 300 K", "program": "The DFT code and BoltzTraP2 26.3.1", "known_error": "We have no test on magnets or on bands as narrow as its electrons' and holes', whose masses depend strongly on the functional, and whose real carriers often hop as small polarons."}, "notes": ["A carrier's mass is the harmonic mean over directions.", "The distance to the next band is the least at one k-point, among the states within 0.1 eV of the edge.", "A density-of-states mass is that of one band with both spins which would hold as many carriers.", "Spin–orbit coupling on its heavy atoms can change the masses markedly.", "The moments are held in their order, which a real crystal may have lost at 300 K. Another order, even of nearly the same energy, can halve or double a heavy mass.", "Coordinates of k are in the reciprocal axes of the conventional cell.", "The remaining notes are on the crystal's structure and ground state.", "r²SCAN puts Eu's filled 4f levels too high, which narrows the gap of a compound of divalent Eu or closes it, and its volume can be 5% too small. It also binds trivalent Eu too weakly, by about 0.6 eV for each Eu atom beyond its usual error, in our test against measurement.", "Beside the open 4f shell of trivalent Ce, Eu or Yb, the gap in r²SCAN usually opens at the 4f levels, and was 4 to 8 times too narrow in our tests on five oxides.", "r²SCAN can choose the wrong magnetic order, or give one to a crystal that really has none."], "caution": "Some of these results are doubtful; see the notes after them.", "structure": {"cell": {"a": 11.755, "c": 5.463}, "sites": [["Na", "2a", 0, 0, 0], ["Na", "8g", 0.0883, 0.3932, 0.4879], ["Eu", "8g", 0.1166, 0.817, 0.4741], ["Si", "8g", 0.1019, 0.2483, 0.9887], ["O", "8g", 0.0325, 0.2083, 0.7458], ["O", "8g", 0.0491, 0.1889, 0.2312], ["O", "8g", 0.1066, 0.3863, 0.0168], ["O", "8g", 0.2045, 0.7677, 0.0659], ["F", "2b", 0, 0, 0.5]], "relaxed_in": "r²SCAN", "starting_structure": "a calculated one from the Materials Project"}, "values": {"electron_mass_mₑ": 29, "electron_masses_by_direction_mₑ": {"in the ab plane": 25, "along c": 38}, "electron_density_of_states_mass_mₑ": 12, "effective_density_of_conduction_states_at_300_K_per_cm3": 1e+21, "conduction_bottom_at": "near k = (1, 0, 0.18)", "distance_to_the_next_conduction_band_of_its_spin_eV": 0.0, "distance_to_the_conduction_bottom_of_the_other_spin_eV": 3.87, "hole_mass_mₑ": 25, "hole_masses_by_direction_mₑ": {"in the ab plane": 39, "along c": 15}, "hole_density_of_states_mass_mₑ": 10, "effective_density_of_valence_states_at_300_K_per_cm3": 8e+20, "valence_top_at": "near k = (0, 0, 0.25)", "distance_to_the_next_valence_band_of_its_spin_eV": 0.0, "distance_to_the_valence_top_of_the_other_spin_eV": 0.46}, "ground_state": {"method": "r²SCAN", "program": "dft", "energy_above_hull_meV_per_atom": 0, "magnetic_order": "ferromagnetic", "kind_of_order_is_decided_in_this_method": false}, "notes_on_the_results": {"notes": ["HSE06 puts the conduction bottom at zone-boundary point k = (1, 0, 0), so the electrons' masses may differ from these.", "HSE06 puts the valence top near k = (0.5, 0, 0.17), so the holes' masses may differ from these.", "The gap of these bands, 0.63 eV, is well under HSE06's, 3.51, so their edges may be other states than the real ones, or have other shapes.", "The remaining notes are on the crystal's structure and ground state.", "Its Eu has a moment of about 6 μB, which marks it as trivalent, or nearly so. The real trivalent ion has no moment in its ground state, since its orbital moment, which is left out here, cancels its spin. r²SCAN also puts its one empty majority-spin 4f level at or just above the Fermi level, which closes any real gap or makes it far too narrow.", "The magnetic order is undecided, since the lowest states are too close to rank with confidence.", "The gap depends on the order: in r²SCAN and on the same k-points, another state, with opposed spins and no net moment, has a gap that is 0.09 eV wider."]}, "run_times": {"this_property": ["r²SCAN single point with band energies, 7 runs (30 atoms, 160 k-points, spin-polarised): from 38 s (bands at 1 k-point) to 2.5 min (bands at 160 k-points) on 16 vCPUs (AMD EPYC), summing to 13 min.", "BoltzTraP2, band interpolation and Boltzmann transport (30 atoms, 18 bands, 111 irreducible k-points): 6 s on 4 vCPUs (AMD EPYC).", "Together these used 3.4 vCPU-hours."]}}